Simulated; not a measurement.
{"formula": "Ba2ZnO3", "space_group": "C2/c", "property": "core-level shift in X-ray photoemission", "of": {"line": "Ba 3d", "reference": "barium, in space group 229"}, "method": {"name": "r²SCAN without spin–orbit coupling, with a core electron taken out of one atom in a supercell of 72 atoms, and the valence electrons relaxed (ΔSCF). Our own script subtracts the reference crystal's result", "program": "VASP 6.6.1, with our DFT code and pydefect 0.10.1 for a charged supercell's images", "known_error": "In our tests on 16 lines of oxides with a gap, 11 shifts were 0.4 to 1.5 eV above the measured ones, by 1.1 on average, and the others, which were Ti's and those of the narrow-gap Bi₂O₂Se, were up to 0.8 below them."}, "notes": ["The hole leaves the supercell charged. The screening part includes a correction of +0.47 eV for its periodic images, with the electrons' permittivity of 3.9 to 4.1 that our DFT code gives in r²SCAN.", "Counted from the valence band's top, as the known error's measurements of such crystals are too, a shift tells as much of that top as of the atom's charge. Counted from the Fermi level, as most spectra are, the line would lie higher by up to that top's real distance from the conduction band. The top is r²SCAN's, whose error differs between kinds of state, so a small shift between two crystals with unlike tops may be the functional's.", "The sites of Ba are numbered as the structure lists them, and a value without a site is the mean over its atoms.", "A positive shift is a higher binding energy than the reference's. The initial-state part is from the level's depth in the ground state, and the screening part is positive where the hole is screened less well than in the reference. Satellites, vibrations and surfaces are left out.", "The level's depth is from the crystal's own cell, and the screening part from two runs of the supercell with the same settings, with the hole and without. There the hole's atom is a species of its own, and the others may have softer PAW files.", "The reference was calculated at its measured structure.", "The remaining notes are on the crystal's structure and ground state.", "The gap in r²SCAN is typically 20 to 30% too narrow, by our tests."], "structure": {"cell": {"a": 5.849, "b": 11.374, "c": 12.585, "beta": 93.29}, "sites": [["Ba", "8f", 0.2336, 0.2051, 0.3474], ["Ba", "8f", 0.2409, 0.1037, 0.925], ["Zn", "8f", 0.2294, 0.4983, 0.8362], ["O", "4e", 0, 0.003, 0.25], ["O", "4e", 0, 0.4063, 0.25], ["O", "8f", 0.1818, 0.3297, 0.8669], ["O", "8f", 0.2271, 0.0985, 0.5352]], "relaxed_in": "r²SCAN", "starting_structure": "a measured one from the Crystallography Open Database"}, "values": {"binding_energy_from_the_valence_band_top_eV": 778.39, "binding_energy_shift_eV": -2.11, "initial_state_part_eV": -3.83, "screening_part_eV": 1.71, "binding_energy_from_the_valence_band_top_by_site_eV": {"Ba1": 778.49, "Ba2": 778.29}, "binding_energy_shift_by_site_eV": {"Ba1": -2.01, "Ba2": -2.21}, "initial_state_part_by_site_eV": {"Ba1": -3.71, "Ba2": -3.94}, "screening_part_by_site_eV": {"Ba1": 1.7, "Ba2": 1.73}, "counted_from": "the valence band's top", "reference_counted_from": "the Fermi level"}, "ground_state": {"method": "r²SCAN", "program": "our DFT code", "energy_above_hull_meV_per_atom": 0, "magnetic_order": "none"}, "run_times": {"this_property": ["Our DFT code, r²SCAN DFPT permittivity and Born charges with their ground state (24 atoms, 24 k-points, 24-point k-mesh for the density and further k-points of its own for the field's response): 27 s on 16 vCPUs (AMD EPYC).", "pydefect, image-charge correction: 2 s on 4 vCPUs (AMD EPYC).", "Its runs, timed or not, include those on its reference."]}}